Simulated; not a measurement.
{"property": "segregation of a dopant, solute or vacancy to a planar fault", "host": "Ir", "host_structure": "fcc", "fault": "intrinsic stacking fault on (1 1 1)", "guest": "Ta on a site of Ir", "series": ["Guests on sites of Ir at the intrinsic stacking fault on (1 1 1) in fcc Ir"], "definition": "A segregation energy is that of the cell with the guest at a site, less that with it at the reference, 12.2 Å from the fault's middle. A negative one means that the fault binds the guest.", "method": "r²SCAN, with plane waves and PAW, in a fixed periodic cell of 132 sites, in which the faults lie 24 Å apart and the guest 9.4 Å from its images. The learned potential PET-MAD, which knows no charge, relaxed 15 starts, with the guest or its neighbours pushed off each site. r²SCAN relaxed every atom, from each ideal site, keeping each start's symmetry. The plane waves faded out smoothly about a cutoff of 570 eV, with Gaussian smearing of 0.2 eV, and energies are taken to zero width. It was relaxed on 4×4×1 k-points, and its energy is on 7×7×2. The DFT code's search for lower electronic states ran on each final structure, on the coarser mesh, and included magnetic ones. PBEsol and RPBE repeated the main sites as single points on r²SCAN's structures, at 330 and 330 eV. The structures were scaled by 0.996 for PBEsol and 1.011 for RPBE, which brings the pure host to that functional's own volume. There is no spin–orbit coupling, and no vibration or temperature. Neighbours are listed out to 3.32 Å, or to 1.22 times the nearest one's distance if that is more.", "known_errors": "No segregation energy has been checked directly. The changes that they imply in an intrinsic fault's energy missed their check against four measured alloys of Cu and Ag, with 5 to 10% of solute: all fell, as measured, but the median error was 75% (8 mJ/m²), and the three of Cu fell too far. Wider or longer cells, or denser k-meshes, moved the energies of ten substitutional solutes in nonmagnetic elemental metals by 0.005 eV (5%) on average, and at most by 0.02. Larger cells weren't tried in compounds. A search with three times the starts and no symmetry changed one of 13 cases drawn at random, none of them an interstitial, by over 0.01 eV. That was Ni in TiN, by 0.06, which can leave its site in several directions. A metal's expansion is an estimate, corrected by the finer mesh's stress and a guessed stiffness, and can differ by 0.05 Å from its relaxed structure's.", "segregation_energy_on_the_site_nearest_the_fault's_middle_eV": {"r2SCAN": -0.334, "PBEsol": -0.317, "RPBE": -0.29}, "agreement": "The methods agree on the sign. They span 0.044, or 14% of their mean size.", "sites": [{"height_ang": -1.12, "segregation_energy_eV": {"r2SCAN": -0.334, "PBEsol": -0.317, "RPBE": -0.29}, "r2SCAN": {"without_the_guest": {"stacking": "hexagonal", "neighbours_ang": "9 Ir at 2.718, 3 Ir at 2.741", "bader_charge_e": -0.02}, "neighbours_ang": "3 Ir at 2.710, 6 Ir at 2.724, 3 Ir at 2.734", "move_off_the_site_ang": 0.04, "bader_charge_e": 1.76, "segregation_on_the_coarser_mesh_eV": -0.363}}, {"height_ang": -3.34, "segregation_energy_eV": {"r2SCAN": -0.213, "PBEsol": -0.184, "RPBE": -0.176}, "r2SCAN": {"without_the_guest": {"stacking": "cubic", "neighbours_ang": "6 Ir at 2.715, 6 Ir at 2.719", "bader_charge_e": 0.02}, "neighbours_ang": "3 Ir at 2.703, 6 Ir at 2.709, 3 Ir at 2.746", "move_off_the_site_ang": 0.04, "bader_charge_e": 1.77, "segregation_on_the_coarser_mesh_eV": -0.204}}, {"height_ang": -5.55, "segregation_energy_eV": {"r2SCAN": 0.044}, "r2SCAN": {"without_the_guest": {"stacking": "cubic", "neighbours_ang": "3 Ir at 2.713, 9 Ir at 2.720", "bader_charge_e": 0.0}, "neighbours_ang": "6 Ir at 2.712, 6 Ir at 2.719", "move_off_the_site_ang": 0.01, "bader_charge_e": 1.76, "segregation_on_the_coarser_mesh_eV": 0.071}}, {"height_ang": -10.0, "segregation_energy_eV": {"r2SCAN": -0.012}, "r2SCAN": {"without_the_guest": {"stacking": "cubic", "neighbours_ang": "12 Ir at 2.719", "bader_charge_e": 0.0}, "neighbours_ang": "6 Ir at 2.712, 6 Ir at 2.720", "move_off_the_site_ang": 0.0, "bader_charge_e": 1.76, "segregation_on_the_coarser_mesh_eV": 0.007}}, {"height_ang": -12.22, "role": "the reference", "stands_at_eV": 0.0, "r2SCAN": {"without_the_guest": {"stacking": "cubic", "neighbours_ang": "12 Ir at 2.719", "bader_charge_e": 0.0}, "neighbours_ang": "6 Ir at 2.712, 6 Ir at 2.720", "move_off_the_site_ang": 0.0, "bader_charge_e": 1.76}}], "change_in_the_fault's_energy_for_each_percent_of_those_sites_mJ_per_m2": {"about": "It's an estimate for dilute guests spread at random, with no segregation. One part sums the energies on the 6 atomic planes of Ir nearest the fault, and is uncertain by about 1.8, from the reference alone. The other is from the clean fault's energies in the DFT code under biaxial strains of ±2%, as each per cent changes the lattice by +0.066%, taken as alike along all axes.", "r2SCAN": -26.2, "its_parts": {"from_the_sites": -25.1, "from_the_lattice": -1.1}}, "relaxation_volume_at_the_reference_from_the_cell's_pressure_r2SCAN_ang3": 2.8, "clean_fault_r2SCAN": {"energy_mJ_per_m2": 437, "expansion_along_the_normal_ang": 0.01, "volume_for_each_site_ang3": 14.22}, "perfect_crystal_r2SCAN": {"space_group": "Fm-3m (225)", "unstrained_cell_to_which_the_indices_refer": {"a_ang": 3.845, "b_ang": 3.845, "c_ang": 3.845, "alpha": 90.0, "beta": 90.0, "gamma": 90.0}, "bulk_modulus_at_fixed_shape_and_sites_GPa": 377}, "structures_r2SCAN": {"about": "The atoms are those nearest the guest, in Å from it, with z along the fault's normal.", "cell_ang": [[8.157, -4.709, 0.0], [0.0, 9.419, 0.0], [0.0, 0.0, 24.431]], "at_a_height_of_-1.12_ang": ["Ta 0.000 0.000 0.000", "Ir 1.385 0.800 2.188", "Ir 0.000 -1.599 2.188", "Ir -1.385 0.800 2.188", "Ir 1.359 2.360 -0.044", "Ir 2.723 -0.003 -0.044", "Ir -1.365 -2.357 -0.044", "Ir 1.365 -2.357 -0.044", "Ir -2.723 -0.003 -0.044", "Ir -1.359 2.360 -0.044", "Ir 1.354 0.782 -2.243", "Ir 0.000 -1.563 -2.243", "Ir -1.354 0.782 -2.243", "Ir -2.719 -1.570 2.207", "Ir 2.719 -1.570 2.207", "Ir 0.000 3.140 2.207", "Ir -2.716 -1.568 -2.257", "Ir 2.716 -1.568 -2.257", "Ir 0.000 3.137 -2.257", "Ir 0.000 0.000 4.409", "Ir 1.364 -3.925 2.203", "Ir -2.717 3.144 2.203", "Ir 4.078 2.354 -0.045", "Ir 0.000 -4.709 -0.045", "Ir -4.078 2.354 -0.045", "Ir 2.721 3.137 -2.262", "Ir 4.077 0.788 -2.262", "Ir -1.356 -3.924 -2.262", "Ir 1.356 -3.924 -2.262", "Ir -4.077 0.788 -2.262"], "at_the_reference": ["Ta 0.000 0.000 0.000", "Ir 1.356 2.349 0.000", "Ir 2.712 0.000 0.000", "Ir -1.356 -2.349 0.000", "Ir 1.356 -2.349 0.000", "Ir -2.712 0.000 0.000", "Ir -1.356 2.349 0.000", "Ir 1.359 0.785 -2.222", "Ir -1.359 -0.785 2.222", "Ir 1.359 -0.785 2.222", "Ir 0.000 -1.569 -2.222", "Ir 0.000 1.569 2.222", "Ir -1.359 0.785 -2.222", "Ir 2.720 1.570 2.220", "Ir -2.720 -1.570 -2.220", "Ir 0.000 -3.141 2.220", "Ir 2.720 -1.570 -2.220", "Ir -2.720 1.570 2.220", "Ir 0.000 3.141 -2.220", "Ir 4.078 2.355 0.000", "Ir 0.000 4.709 0.000", "Ir 4.078 -2.355 0.000", "Ir 1.358 0.784 4.441", "Ir -1.358 -0.784 -4.441", "Ir 0.000 -1.568 4.441", "Ir 1.358 -0.784 -4.441", "Ir -1.358 0.784 4.441", "Ir 0.000 1.568 -4.441", "Ir 2.722 -3.138 2.222", "Ir 1.357 -3.926 -2.222"]}, "run_times": ["r²SCAN relaxation of the perfect crystal, in the DFT code (1 atoms): 14 s on 8 vCPUs (AMD EPYC).", "r²SCAN relaxation of a fault, with single points of it and of the perfect crystal, in the DFT code, in which at least one calculation stopped for want of memory (11 atoms): 489 s on 16 vCPUs (AMD EPYC).", "a search of a guest's sites and forms on the learned potential PET-MAD (132 atoms): 65 s on 16 vCPUs (AMD EPYC).", "r²SCAN runs of the wide cell without a guest, in the DFT code, 2 runs (132 atoms): 146 to 470 s each on 16 vCPUs (AMD EPYC, Intel Xeon).", "r²SCAN relaxation and single point of a guest at one site, in the DFT code, 5 runs (132 atoms): 2,685 to 3,224 s each on 16 vCPUs (AMD EPYC, Intel Xeon).", "PBEsol search for the perfect crystal's volume, in the DFT code (1 atoms): 5 s on 8 vCPUs (AMD EPYC).", "PBEsol single points on r²SCAN's structures, in the DFT code, 3 runs (132 atoms): 379 to 821 s each on 16 vCPUs (AMD EPYC).", "RPBE search for the perfect crystal's volume, in the DFT code (1 atoms): 4 s on 8 vCPUs (AMD EPYC).", "RPBE single points on r²SCAN's structures, in the DFT code, 3 runs (132 atoms): 425 to 761 s each on 16 vCPUs (AMD EPYC)."]}